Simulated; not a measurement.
{"formula": "Sc2CrSbO8", "space_group": "Cmmm", "property": "refractive index and optical absorption", "method": {"name": "r²SCAN+U by independent particles, moved to HSE06's gap, without excitons, local fields, phonons or spin–orbit coupling", "program": "dft", "known_error": "We have no test on magnets, and in our tests on 54 other crystals with direct gaps over 1.2 eV, it missed the refractive index measured below the gap by 3% on average."}, "notes": ["HSE06 can hold up moments and open a false gap in a compound that is really a metal, as many with one d electron or a mixed valence are.", "The onsets share the error of HSE06's gap. In our tests on 44 magnetic insulators of 3d metals, HSE06 missed the measured gap, mostly an edge of absorption, by 0.7 eV on average, and was usually too wide.", "The remaining notes are on the crystal's structure and ground state.", "r²SCAN+U can choose the wrong magnetic order, or give one to a crystal that really has none."], "caution": "Some of these results are doubtful; see the notes after them.", "structure": {"cell": {"a": 6.514, "b": 6.727, "c": 6.159}, "sites": [["Sc", "4k", 0, 0, 0.2486], ["Cr", "2b", 0.5, 0, 0], ["Sb", "2c", 0.5, 0, 0.5], ["O", "4g", 0.2269, 0, 0], ["O", "4h", 0.2017, 0, 0.5], ["O", "8n", 0, 0.3141, 0.2423]], "relaxed_in": "r²SCAN+U (U = 1 eV on Cr)", "starting_structure": "a calculated one from the Alexandria database"}, "values": {"refractive_index_at_long_wavelengths": 2.44, "electronic_permittivity": 5.95, "refractive_index_at_589_nm": 2.99, "refractive_index_at_589_nm_by_polarisation": {"along a": 3.59, "along b": 2.49, "along c": 2.77}, "birefringence_at_long_wavelengths": 0.531, "birefringence_at_589_nm": 1.095, "abbe_number": null, "onset_of_direct_absorption_at_1_per_μm_eV": 1.87, "onset_above_band_gap_eV": 0.3, "onset_of_direct_absorption_at_10_per_μm_eV": 2.33, "direct_absorption_at_589_nm_per_μm": 3.0, "efficiency_of_an_ideal_solar_cell_0.5_μm_thick_by_direct_absorption_percent": 21.1}, "ground_state": {"method": "r²SCAN+U", "program": "dft", "energy_above_hull_meV_per_atom": 99, "magnetic_order": "ferromagnetic", "kind_of_order_is_decided_in_this_method": false}, "notes_on_the_results": {"notes": ["Every transition is moved up by 1.03 eV, which makes the least direct gap 1.71 eV, as in HSE06. The band gap in HSE06 is 1.57 eV, and without phonons nothing is absorbed between the two.", "The transition across r²SCAN+U's least direct gap, at Γ, is forbidden or nearly so: its Kane energy 2|p|²/m is under 0.01 eV. No transition at that point up to 3.0 eV higher has a mean Kane energy of 1 eV.", "Some polarisation reaches 1 per μm at 1.81 eV, and at 2.06 eV all of them do, a spread of 0.24 eV. By axis, it is first reached at 1.81 eV along a, 2.06 eV along b and 1.97 eV along c.", "Up to 9 eV, the mean ε₂, smoothed, has peaks of 7.5 at 2.6 eV, 4.0 at 3.9 eV and 6.0 at 7.5 eV.", "Light of 589 nm lies above the direct gap, so the index there is the real part of a complex one, which we haven't tested and which can change fast with the wavelength. The mean index rises by 0.2005 from 656 to 486 nm, for an Abbe number of 9.9, which doesn't count, since the crystal absorbs at or near those wavelengths.", "Sunlight (AM1.5G) offers 26.5 mA/cm² above the band gap of 1.57 eV, of which a film 500 nm thick on a mirror, with no reflection at its front, absorbs 18.1 by direct transitions. With only the radiative loss of a perfect absorber with that gap, a film's efficiency would be 21.1%. That is as uncertain as the absorption near the edge.", "The shift exceeds the gap that it corrects, so the strength of the absorption near the edge is uncertain. Where that absorption is strong, the index is uncertain too, even at long wavelengths. In a magnet one shift for all transitions is crude, and those within an ion's own shell, which colour many such crystals, are missing. If p, d or f levels of Sb form a band edge, spin–orbit coupling mixes them, which can brighten a weak or forbidden transition, though not one that parity forbids, and can shrink the spread between polarisations.", "The remaining notes are on the crystal's structure and ground state.", "The magnetic order is undecided, since the lowest states are too close to rank with confidence.", "The gap depends on the order: in r²SCAN+U and on the same k-points, another state, with opposed spins and no net moment, has a gap that is 0.09 eV wider.", "In our tests on oxides of tetravalent or pentavalent Cr, so narrow a gap in r²SCAN with a U was typically a quarter of HSE06's. So it may be several times too narrow, though the only one that we could set against measurement was too wide."]}, "run_times": {"this_property": ["HSE06 single point (12 atoms, 64 k-points, spin-polarised): 24 s on 16 vCPUs (AMD EPYC).", "r²SCAN+U single point with independent-particle optics, 2 runs (12 atoms, 288 k-points, spin-polarised): 64 s (1 k-point for the optics, 31 empty bands) and 12 min (47 empty bands) on 4 vCPUs (AMD EPYC).", "Together these used 59 vCPU-minutes."]}}